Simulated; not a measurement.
{"formula": "Si2Se", "space_group": "Cmcm", "property": "point defect", "of": {"defect": "N on Se's site"}, "method": {"name": "HSE06 supercell at one k-point, with the atoms held where r²SCAN+rVV10 left them after a search in PBEsol, and corrected for its size", "program": "VASP 6.6.1, with our DFT code for the band gap and the permittivities, and pydefect 0.10.1 for the correction", "known_error": "Only two deep acceptors' levels were checked, which were 0.06 and 0.13 eV deeper than measured; those tests had no host whose gap r²SCAN closes."}, "notes": ["Charges from +1 to −1 were calculated, in a supercell of 54 atoms whose images lie 10.8 Å apart. There, at one mean-value k-point, away from Γ, VASP relaxed eight defect structures with PBEsol, and then, with r²SCAN+rVV10, the best at each charge that the defect held. A relaxation stops, often at its first step in the second functional, once it is predicted to gain under 4 meV more in the first or 8 meV in the second, and that gain is counted. One that runs out of steps may have up to 50 meV left. The size correction (after Kumagai and Oba) uses a static permittivity of 7.0 to 10.6 by axis, from our DFT code's perturbation theory with r²SCAN. That functional gives this crystal a direct gap of only 0.07 eV, so the permittivity is a rough one, from a coarse k-mesh that avoids the points of high symmetry.", "A shallow level's depth isn't the hybrid's own, since the model takes its mass and permittivity from the study in r²SCAN."], "caution": "Some of these results are doubtful; see the notes after them.", "values": {"host_band_gap_eV": 0.5, "stable_charges": [0, -1], "transition_levels": [{"charges": "0/-1", "above_valence_band_eV": 0.05, "below_conduction_band_eV": 0.45, "kind": "shallow acceptor"}]}, "structure": {"cell": {"a": 3.909, "b": 19.45, "c": 3.606}, "sites": [["Si", "4c", 0, 0.0371, 0.25], ["Si", "4c", 0, 0.6048, 0.25], ["Se", "4c", 0, 0.3201, 0.25]], "relaxed_in": "r²SCAN+rVV10", "starting_structure": "a calculated one from the Alexandria database"}, "ground_state": {"method": "r²SCAN+rVV10", "program": "our DFT code", "energy_above_hull_meV_per_atom": 53, "magnetic_order": "none"}, "notes_on_the_results": {"notes": ["VASP then ran HSE06 on two of the defect's structures and on the perfect cell, with the atoms held. Those are the states that were stable in r²SCAN or might become so, and the hybrid hasn't tested any other charge. The valence-band top is the perfect cell's highest level, moved by r²SCAN's step from its k-point to the true top, and the gap of 0.5 eV is HSE06's by our DFT code.", "As the Fermi level rises through the gap, the defect's charge goes from 0 to −1. (0/−1) is shallow: no deeper state of its hole was found, and a hydrogen-like model with a calculated band mass of 0.3 free-electron masses binds it by roughly 0.053 eV. No positive state was found to be stable in the gap.", "Counting from the valence-band top, the study from r²SCAN+rVV10's energies, in the same gap, has (0/−1) shallow, about 0.053 eV from the valence-band top by a hydrogen-like model.", "At a charge of −1, it has 2 Si at 1.67 Å, where Se had 2 Si at 2.32 Å, and lies 0.7 Å off the site.", "With so narrow a gap in r²SCAN the bands are far from parabolic, so the band mass is rough, and so is a shallow level's depth. Only the nearest neighbours are listed, so longer bonds may be left out.", "In r²SCAN+rVV10 the crystal's bands meet or nearly do, so its step to the valence-band top is rough.", "The remaining notes are on the crystal's structure and ground state.", "The ground state's bands, in r²SCAN+rVV10, touch or overlap only slightly, and that functional can close a real gap."]}, "run_times": {"this_property": ["Our DFT code, r²SCAN single point, 2 runs (6 atoms): 5 s (80 k-points) and 9 s (640 k-points) on 4 vCPUs (AMD EPYC).", "Our DFT code, r²SCAN single point with band energies (6 atoms, 320 k-points, bands at 288 k-points): 5 s on 16 vCPUs (AMD EPYC).", "Our DFT code, r²SCAN single point with band energies (6 atoms, 320 k-points, bands at 4 k-points): 6 s on 4 vCPUs (AMD EPYC).", "Our DFT code, HSE06 single point with band energies, 2 runs (6 atoms, 100 k-points): 16 s (bands at 1 k-point) and 37 s (bands at 4 k-points) on 16 vCPUs (AMD EPYC).", "Our DFT code, r²SCAN single point with band energies (6 atoms, 160 k-points, bands at 4 k-points): 11 s on 4 vCPUs (Intel Xeon Platinum 8124M).", "Our DFT code, r²SCAN DFPT permittivity and Born charges with their ground state (6 atoms, 60 k-points): 2.5 min on 4 vCPUs (Intel Xeon 6975P-C).", "Our DFT code, r²SCAN DFPT Γ-point phonons with their ground state (6 atoms, 60 k-points): 5.3 min on 4 vCPUs (Intel Xeon Platinum 8488C).", "pydefect, finite-size charge corrections, 9 runs: 1 to 4 s each on 4 vCPUs, summing to 22 s.", "Its runs, timed or not, include those on the perfect crystal, and the semilocal search for the defect's structures."]}}